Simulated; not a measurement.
{"formula": "Zr3Al", "space_group": "I4/mmm", "property": "optical response and colour of a metal", "method": {"name": "r²SCAN", "program": "dft", "known_error": "In our tests on 21 metals, its reflectance near 633 nm missed the measured one by 4 percentage points in the median, but by 19 to 28 in copper, TiN and AuAl₂, and in an earlier test by 38 in VN."}, "notes": ["The spectrum is that of independent particles, without local fields or spin–orbit coupling. The free electrons' damping isn't calculated, but taken as 0.1 eV. The transitions between bands are smeared by 0.1 eV, and their lifetimes, which would smooth peaks and dips, are left out.", "A reflectance is a flat surface's at normal incidence, and the colour is that of its mirror reflection in daylight. They and ε are means over polarisations. The film is free-standing and has that mean ε, and the sunlight is AM1.5G. The sphere is far smaller than the wavelength, and a value for a range is a mean over photon energy. The dip is the lowest clear local minimum from 390 to 750 nm, and its place is only rough.", "The lowest plasmon is taken as the first energy at which ε₁ rises through zero with an ε₂ under 2, or under 5 if that zero is sharp. The strongest peak of energy loss can lie far higher. Over 8 eV ε₁ often grazes zero, so the plasmon can be many eV wide, and another zero could have counted. Its energy hasn't been tested against measurement."], "structure": {"cell": {"a": 4.295, "c": 9.185}, "sites": [["Zr", "2a", 0, 0, 0], ["Zr", "4d", 0, 0.5, 0.25], ["Al", "2b", 0, 0, 0.5]], "relaxed_in": "r²SCAN", "starting_structure": "a calculated one from the Open Quantum Materials Database"}, "values": {"unscreened_plasma_energy_of_free_electrons_eV": 3.8, "least_unscreened_plasma_energy_over_polarisations_eV": 2.69, "polarisation_of_plasmon_and_onset": "across c", "lowest_plasmon_eV": 15.8, "interband_onset_eV": null, "reflectance_percent": {"450 nm": 54, "550 nm": 57, "633 nm": 55, "650 nm": 56}, "permittivity_at_633_nm": {"ε1": -0.37, "ε2": 22}, "dip_in_reflectance": {"wavelength_nm": 440, "reflectance_percent": 54}, "interband_ε2": {"0.5 eV": 76, "0.75 eV": 60, "1 eV": 46, "1.25 eV": 34, "1.5 eV": 29, "2 eV": 21, "3 eV": 20, "5 eV": 8.2}, "plasmonic_quality_−ε1/ε2_at_633_nm": 0.02, "colour_CIELAB": {"L*": 80, "a*": -3, "b*": 1, "C*": 3}, "sunlight_absorbed_by_an_opaque_piece_percent": 38, "daylight_through_a_10_nm_film_percent": 19, "width_of_hyperbolic_range_eV": 0.0, "absorption_of_a_small_sphere_in_water_um2_per_um3": {"400 to 700 nm": 13, "700 to 1350 nm": 4.4}, "mean_interband_ε2_from_800_to_2500_nm": 48}, "ground_state": {"method": "r²SCAN", "program": "dft", "energy_above_hull_meV_per_atom": 34, "magnetic_order": "none"}, "notes_on_the_results": {"notes": ["The free electrons' plasma energy is 3.80 eV (4.2 across c and 2.7 along c). The plasmon is given for light polarised across c, where the crystal conducts best. That polarisation's ε₁ first rises through zero at 2.01 eV, but with an ε₂ of 19 that is too damped to count as a plasmon. The lowest zero that is sharp, or has little loss, is the plasmon at 15.80 eV.", "Up to 8 eV, the mean ε₂ of the transitions between bands has a local peak of 7.5 at 6.8 eV. For light polarised across c, the ε₂ of the transitions between bands is already over 1 at 0.3 eV, the lowest energy that is looked at, so no onset is given. A clear window, in which it stays under 1 just above the plasmon, is looked for only where the plasmon lies under 5 eV.", "At 633 nm, by axis, ε is −0.93 + 19i across c and 0.75 + 27i along c. Depending on the polarisation, it reflects 54% across c and 58% along c, a contrast of 5 points by the unrounded values.", "The absorption of a small sphere of it in water has no strong, clear peak between 0.5 and 5 eV, but rises to 67 μm² per μm³ by 5 eV. The sphere's plasmon needs ε₁ near −3.5 and a small ε₂.", "From 0.31 eV to 1.40 eV, ε₁ is negative for one polarisation and positive for another, and that is the widest of several such stretches. But to count as hyperbolic it has to be larger in size than ε₂ in both, and no such range is 0.05 eV wide. Within that stretch it comes nearest at 1.24 eV, where ε is −11 + 32i across c and 12 + 40i along c.", "The remaining notes are on the crystal's structure and ground state.", "The crystal lies 34 meV per atom above another structure of this formula, one from the Materials Project in space group Pm-3m."]}, "run_times": {"this_property": ["r²SCAN single point with independent-particle optics (4 atoms, 800 k-points, 400-point k-mesh for the optics, 60 bands, k·p interpolation between the k-points): 36 s on 4 vCPUs (Intel Xeon)."]}}